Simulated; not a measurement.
{"formula": "Ca3Pd7Sb4", "space_group": "C2/m", "property": "relaxed structure and formation energy", "method": {"name": "r²SCAN", "program": "dft", "known_error": "On compounds other than oxides and halides in our tests, it missed measured formation enthalpies by 0.06 eV per atom and volumes by 1.6% on average. Its competing phases and elements may have used any of our builds. Put on one zero, their energies agreed within 0.13 meV per atom in nine of ten, but about one magnetic run in fifty ended in another state."}, "notes": ["A learned potential took the relaxation's first steps, and DFT finished it. No distortion of lower symmetry was looked for, except any that an order of spins or orbitals brings, so the crystal may be unstable against one.", "The values with spin–orbit coupling rest on a further run, with no atom moved. All the others leave it out.", "The hull is built from a list of measured and predicted phases of these elements, in the same method. Most of those were relaxed by a learned potential and then loosely by DFT, which in a few left the potential's cell as it was.", "In our tests the cohesive energies of 22 transition metals missed by 0.4 eV per atom on average, and a compound carries its elements' errors in proportion.", "The states at the Fermi level are averaged over about 0.1 eV.", "A label such as Ca1 counts that element's sites, in the structure's order.", "The formation energy is relative to fcc Ca, fcc Pd (ferromagnetic in r²SCAN, unlike the real metal; the moments lower that metal by about 10 meV per Pd atom) and rhombohedral Sb.", "Our list of phases has no other structure of this formula, so none was compared."], "structure": {"cell": {"a": 16.534, "b": 4.385, "c": 9.644, "beta": 124.76}, "sites": [["Ca", "2a", 0, 0, 0], ["Ca", "4i", 0.3359, 0, 0.3266], ["Pd", "2c", 0, 0, 0.5], ["Pd", "4i", 0.1329, 0, 0.869], ["Pd", "4i", 0.3009, 0, 0.6424], ["Pd", "4i", 0.4971, 0, 0.2514], ["Sb", "4i", 0.1112, 0, 0.3873], ["Sb", "4i", 0.3207, 0, 0.9446]], "relaxed_in": "r²SCAN", "before_relaxation": {"source": "a calculated one from the Alexandria database", "space_group": "C2/m", "cell": {"a": 16.597, "b": 4.431, "c": 9.663, "beta": 124.46}, "sites": [["Ca", "2a", 0, 0, 0], ["Ca", "4i", 0.3366, 0, 0.3283], ["Pd", "2c", 0, 0, 0.5], ["Pd", "4i", 0.1327, 0, 0.8681], ["Pd", "4i", 0.3002, 0, 0.6429], ["Pd", "4i", 0.4976, 0, 0.2507], ["Sb", "4i", 0.1113, 0, 0.3855], ["Sb", "4i", 0.3202, 0, 0.9453]]}}, "values": {"formation_energy_eV_per_atom": -0.79, "energy_above_hull_meV_per_atom": 15, "cohesive_energy_eV_per_atom": 4.01, "band_gap_eV": 0.0, "states_at_fermi_level_per_eV_per_atom": 0.39, "unenhanced_sommerfeld_coefficient_mJ_per_K2_per_mol_of_atoms": 0.93, "density_g_per_cm3": 7.82, "volume_Å3_per_atom": 20.52, "magnetic_order": "none", "formation_energy_with_spin_orbit_eV_per_atom": -0.784, "band_gap_with_spin_orbit_eV": 0.0, "states_at_fermi_level_with_spin_orbit_per_eV_per_atom": 0.39, "dimensions_of_bonding": 3, "is_polar": false, "nearest_neighbours_Å": {"Pd–Sb": 2.62, "Ca–Sb": 3.08, "Ca–Pd": 3.1}, "neighbours": {"Ca1": "6 Sb (2 at 3.08 and 4 at 3.47 Å) and 6 Pd (2 at 3.10 and 4 at 3.29 Å)", "Ca2": "10 Pd at 3.12 to 3.72 Å and 5 Sb (2 at 3.23, 2 at 3.26 and 1 at 3.55 Å) [1 more Sb at 4.08 Å]", "Pd1": "2 Sb at 2.62 Å (180° apart), 6 Pd (2 at 2.93 and 4 at 3.23 Å) and 4 Ca at 3.13 Å", "Pd2": "3 Sb (2 at 2.66 and 1 at 2.76 Å), 3 Pd (2 at 2.82 and 1 at 2.93 Å) and 4 Ca (1 at 3.10, 2 at 3.12 and 1 at 3.72 Å) [1 more Sb at 3.32 Å]", "Pd3": "4 Sb (1 at 2.66, 2 at 2.73 and 1 at 2.74 Å), 3 Pd (1 at 2.88 and 2 at 3.15 Å) and 3 Ca (2 at 3.28 and 1 at 3.41 Å)", "Pd4": "3 Sb (2 at 2.70 and 1 at 2.72 Å), 5 Pd (2 at 2.82, 1 at 2.88 and 2 at 3.23 Å) and 4 Ca (1 at 3.14, 2 at 3.29 and 1 at 3.37 Å)", "Sb1": "6 Pd at 2.62 to 2.73 Å and 3 Ca (1 at 3.08 and 2 at 3.23 Å)", "Sb2": "5 Pd at 2.66 to 2.76 Å and 5 Ca (2 at 3.26, 2 at 3.47 and 1 at 3.55 Å)"}, "shortest_distances_of_other_pairs_Å": {"Sb–Sb": 3.78}, "lowest_mixture_of_other_formulas": [{"formula": "Ca2Pd9Sb3", "space_group": "Cmcm", "share_of_atoms": 0.4, "formation_energy_eV_per_atom": -0.666, "structure_is_by_analogy": true}, {"formula": "CaPdSb", "space_group": "Pnma", "share_of_atoms": 0.343, "formation_energy_eV_per_atom": -1.014, "structure_is_from": "the Materials Project"}, {"formula": "CaPd3Sb2", "space_group": "C2/m", "share_of_atoms": 0.257, "formation_energy_eV_per_atom": -0.744, "structure_is_from": "Alexandria"}], "energy_above_that_mixture_meV_per_atom": 15}, "notes_on_the_results": {"notes": ["No lower state came from starting with parallel spins."]}, "run_times": {"relaxation_and_ground_state": ["The learned potential PET-MAD, first guess at the structure, which DFT may not use (14 atoms): 11 s on 4 vCPUs (Intel Xeon).", "r²SCAN single point, 2 runs (14 atoms): 20 s (135 k-points, light settings) and 26 s (40 k-points, spin-polarised) on 4 vCPUs (AMD EPYC).", "r²SCAN single point, 3 runs (14 atoms): from 11 s (135 k-points, spin-polarised, light settings) to 20 s (324 k-points) on 16 vCPUs (AMD EPYC), summing to 43 s.", "r²SCAN relaxation (14 atoms, 135 k-points, 7 steps): 21 s on 16 vCPUs (AMD EPYC).", "r²SCAN single point with band energies (14 atoms, 160 k-points, bands at 214 k-points): 35 s on 16 vCPUs (AMD EPYC).", "r²SCAN single point with density of states (14 atoms, 81 k-points, 648-point k-mesh for the density of states): 21 s on 16 vCPUs (AMD EPYC).", "r²SCAN+SOC single point with density of states (14 atoms, 81 k-points, 648-point k-mesh for the density of states): 88 s on 16 vCPUs (AMD EPYC).", "Together these used 59 vCPU-minutes."]}}